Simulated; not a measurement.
{"formula": "Mg2AgAu", "space_group": "Fm-3m", "property": "orbital make-up of the electronic states", "method": {"name": "r²SCAN, with Löwdin's projections of the states", "program": "our DFT code", "known_error": "In our tests on 61 crystals, our DFT code and VASP agreed within 0.05 eV on a centre and 1 point on a share nine times in ten, but another choice of orbitals often changes a share by 10 to 60% of itself, and typically moves a centre by 0.1 eV, or by 0.3 for an early metal's d and 0.7 for a metal's p."}, "notes": ["Our DFT code projects the states on free atoms' orbitals, made orthogonal by Löwdin's method, and our own script averages over energy, so counts and shares are approximate.", "A shell's centre is the mean energy of the middle 80% of its filled states, over all its element's atoms, and its marks are the means around their 10% and 90% points. Its count includes its share of the bonds, so a formally empty shell has one too.", "Energies are from the Fermi level, and states are counted down to −12 eV. A shell may have gaps between its marks, so its centre is a mean and needn't be a level. Weight in a distant band can pull a mark far out, and the centre too.", "Densities of states are of both spins, and are converged to about 5%, except beside narrow peaks and in dips. Those at the Fermi level are averaged over about 0.1 eV, so beside a steep edge they take in its tail.", "These states are calculated without spin–orbit coupling, which would split Au 5d."], "caution": "Some of these results are doubtful; see the notes after them.", "values": {"filled_shells": {"Ag 4d": {"electrons_per_atom": 9.9, "centre_eV": -5.44, "lower_mark_eV": -6.2, "upper_mark_eV": -4.5}, "Au 5d": {"electrons_per_atom": 9.8, "centre_eV": -5.08, "lower_mark_eV": -6.0, "upper_mark_eV": -4.2}}, "states_at_the_fermi_level_per_eV_per_atom": 0.26, "mean_states_per_eV_per_atom_in_ranges_from_the_fermi_level": {"−1.5 to 0 eV": 0.29, "−0.3 to 0 eV": 0.27, "0 to 0.3 eV": 0.25, "0 to 1.5 eV": 0.25}, "shares_at_the_fermi_level_percent": {"Au 5d": 4, "Ag 4d": 2, "the rest": 94}, "states_at_the_fermi_level_per_eV_per_atom_of_its_element": {"Ag 4d": 0.024, "Au 5d": 0.04}}, "structure": {"cell": {"a": 6.56}, "sites": [["Mg", "8c", 0.25, 0.25, 0.25], ["Ag", "4a", 0, 0, 0], ["Au", "4b", 0.5, 0.5, 0.5]], "relaxed_in": "r²SCAN", "starting_structure": "a calculated one from the Open Quantum Materials Database"}, "ground_state": {"method": "r²SCAN", "program": "our DFT code", "energy_above_hull_meV_per_atom": 0, "magnetic_order": "none"}, "notes_on_the_results": {"notes": ["Within 1.5 eV of the Fermi level the density of states, per eV and atom and averaged over about 0.1 eV, is highest (0.31) at −1.15 eV. Within 1.5 eV of the Fermi level it is lowest (0.24) at +1.40 eV.", "The rest of the states lies in shells that aren't named, such as most elements' outer s, or in no orbital, as between the atoms. At the Fermi level it is so large that the named shells are a poor description. Most metals' empty p shells aren't projected on, so their neighbours' counts and shares take in part of that weight.", "The remaining notes are on the crystal's structure and ground state.", "The crystal's relaxation began in space group I4/mmm with 4 atoms in the primitive cell, and ended within 0.03 Å of the higher symmetry of space group Fm-3m."]}, "run_times": {"this_property": ["Our DFT code, r²SCAN single point with density of states (4 atoms, 11×11×11 k-mesh, 20×20×20 k-mesh for the density of states): 72 s on 4 vCPUs (Intel Xeon)."]}}